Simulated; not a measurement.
{"material": "amorphous Lu₂O₃ on SiGe", "family": "amorphous insulators on silicon, germanium and other cubic channels", "design": {"channel": "SiGe", "host": "Lu", "guest": null, "share": 0.2, "nitrogen": 0}, "what": "one periodic stack of amorphous Lu₂O₃ and SiGe(001), with two interfaces", "formula": "Lu46Ge44O85Si44", "method": "A stack is periodic, with two abrupt interfaces on SiGe(001), and has no native oxide, interlayer, hydrogen or fixed charge. The insulator has just enough extra anions to take the electrons of the faces' cut bonds. The channel is an unstrained, ordered cell of eight atoms, and not a random alloy. The insulator was melted and quenched between the faces by the learned potential PET-MAD, with every mass set to 25 u, under restraints that keep the channel whole, its back bonds free of anions, the anions apart and the film unpolarised. Then r²SCAN relaxed it for up to about eight steps at one k-point, with the channel's inner planes held, and lined up the two sides by the potentials at their atoms. The insulator's edges are medians over 6 cells of the glass alone, which PET-MAD quenched and r²SCAN relaxed. They are from PBE0 with 1/ε∞ of exact exchange, in one snapshot of PET-MAD's zero-point and 300 K vibrations. The channel's edges are HSE06's at r²SCAN's lattice, with the valence edge raised as spin–orbit coupling raises r²SCAN's. The code is our DFT code, but for the channel's lattice and spin–orbit shift and the glass's ε∞, which are VASP's.", "check_against_measurements": {"summary": "This method failed its check, against internal photoemission from one group on 12 channels and photoemission from seven groups on silicon. Between channels, a change in the insulator's conduction edge over the channel's valence edge was 0.68 eV off (root mean square), where 0.5 was allowed and predicting no change gives 0.70. A change of insulator was 0.69 eV off for electrons, against 0.64, and 0.87 for holes, against 0.92. Without silica, both were about twice as far off as predicting no change. Against internal photoemission, the conduction edges of insulators other than silica lay 0.5 eV too low on silicon, on average, and 0.5 eV too high on germanium. Barriers for holes were 0.7 eV too high on average, and Al₂O₃'s and HfO₂'s on silicon 0.9 to 2.3 eV too high. Nine of the alloy channels weren't compared, SiGe among them. The channel's gap, which the barrier for electrons subtracts, is unchecked, as are the density, the permittivity and the bonds.", "properties": {}}, "caveats": ["The potential feels no long-range field, and it sets where the ions near the interface end up, and so the interface's dipole. Melting eight pairs again in r²SCAN moved their mean barriers by up to 0.7 eV, and the standard errors leave that out.", "A stack has a gap if r²SCAN gives it over 0.3 eV at its one k-point. The others are averaged in, and the mean is unsound if they are the majority.", "By our own rule, a cell is partly crystallised if its cations' strongest Bragg peak is over half a perfect crystal's. Glassy ones have 0.15 to 0.4 of it, and some lie between.", "The hybrid's gaps of these glasses can miss those of real films by about 2 eV either way. Silica's is 9.9 eV against a measured 8.9 (Afanas'ev and Stesmans, 2000)."], "this_stack": {"electron_barrier_ev": 1.977, "hole_barrier_ev": 2.637, "r2scan_gap_at_one_k_point_ev": 1.05}, "mean_of_all_stacks": {"electron_barrier_ev": 2.129, "hole_barrier_ev": 2.485, "percent_with_a_gap": 90.0}, "partly_crystallised": false, "strongest_bragg_peak_of_the_cations": 0.457, "mean_atom_of_the_channel_faces": {"bonds_to_insulator_anions": 2.0, "bonds_to_insulator_cations": 0.0, "bonds_along_the_face": 0.0, "share_with_under_four_bonds": 0.0}, "largest_force_left_ev_angstrom": 0.147, "quench_ps": 13.8, "structure_from_learned_potential": {"lattice_angstrom": [[11.106, 0.0, 0.0], [0.0, 11.106, 0.0], [0.0, 0.0, 30.442]], "sites_fractional": [["Si", 0.999, 0.0008, 0.4461], ["Ge", 0.2873, 0.2848, 0.4604], ["Si", 0.0443, 0.5171, 0.467], ["Ge", 0.2536, 0.7269, 0.4537], ["Si", 0.536, 0.0195, 0.4635], ["Ge", 0.75, 0.229, 0.4598], ["Si", 0.4927, 0.4943, 0.4492], ["Ge", 0.7799, 0.7851, 0.4544], ["Si", 0.1305, 0.3798, 0.4146], ["Ge", 0.3944, 0.1279, 0.4166], ["Si", 0.1346, 0.8745, 0.4105], ["Ge", 0.3831, 0.6219, 0.4034], ["Si", 0.6314, 0.3721, 0.4126], ["Ge", 0.879, 0.1289, 0.4052], ["Si", 0.6253, 0.8842, 0.4111], ["Ge", 0.8941, 0.6194, 0.4177], ["Si", 0.0094, 0.2574, 0.3658], ["Ge", 0.2569, 0.007, 0.3676], ["Si", 0.0072, 0.749, 0.3668], ["Ge", 0.2446, 0.4987, 0.3634], ["Si", 0.5081, 0.2513, 0.3663], ["Ge", 0.7466, 0.0032, 0.363], ["Si", 0.5086, 0.7554, 0.3644], ["Ge", 0.7543, 0.5041, 0.3685], ["Si", 0.1223, 0.125, 0.3192], ["Ge", 0.3778, 0.375, 0.3192], ["Si", 0.1223, 0.625, 0.3192], ["Ge", 0.3778, 0.875, 0.3192], ["Si", 0.6223, 0.125, 0.3192], ["Ge", 0.8778, 0.375, 0.3192], ["Si", 0.6223, 0.625, 0.3192], ["Ge", 0.8778, 0.875, 0.3192], ["Si", 0.0027, 0.0, 0.2736], ["Ge", 0.2472, 0.25, 0.2736], ["Si", 0.0027, 0.5, 0.2736], ["Ge", 0.2472, 0.75, 0.2736], ["Si", 0.5027, 0.0, 0.2736], ["Ge", 0.7472, 0.25, 0.2736], ["Si", 0.5027, 0.5, 0.2736], ["Ge", 0.7472, 0.75, 0.2736], ["Si", 0.1223, 0.375, 0.228], ["Ge", 0.3778, 0.125, 0.228], ["Si", 0.1223, 0.875, 0.228], ["Ge", 0.3778, 0.625, 0.228], ["Si", 0.6223, 0.375, 0.228], ["Ge", 0.8778, 0.125, 0.228], ["Si", 0.6223, 0.875, 0.228], ["Ge", 0.8778, 0.625, 0.228], ["Si", 0.0027, 0.25, 0.1824], ["Ge", 0.2472, 0.0, 0.1824], ["Si", 0.0027, 0.75, 0.1824], ["Ge", 0.2472, 0.5, 0.1824], ["Si", 0.5027, 0.25, 0.1824], ["Ge", 0.7472, 0.0, 0.1824], ["Si", 0.5027, 0.75, 0.1824], ["Ge", 0.7472, 0.5, 0.1824], ["Si", 0.1223, 0.125, 0.1368], ["Ge", 0.3778, 0.375, 0.1368], ["Si", 0.1223, 0.625, 0.1368], ["Ge", 0.3778, 0.875, 0.1368], ["Si", 0.6223, 0.125, 0.1368], ["Ge", 0.8778, 0.375, 0.1368], ["Si", 0.6223, 0.625, 0.1368], ["Ge", 0.8778, 0.875, 0.1368], ["Si", 0.9965, 0.0113, 0.0909], ["Ge", 0.2467, 0.2468, 0.0884], ["Si", 0.0039, 0.5005, 0.0925], ["Ge", 0.2442, 0.749, 0.0913], ["Si", 0.4991, 0.0048, 0.0896], ["Ge", 0.7455, 0.2466, 0.088], ["Si", 0.5009, 0.5054, 0.0895], ["Ge", 0.7442, 0.7459, 0.0915], ["Si", 0.1138, 0.3759, 0.0452], ["Ge", 0.3819, 0.1305, 0.0391], ["Si", 0.114, 0.8798, 0.0502], ["Ge", 0.3726, 0.6295, 0.0431], ["Si", 0.6145, 0.3732, 0.0439], ["Ge", 0.8803, 0.1304, 0.0374], ["Si", 0.6114, 0.8662, 0.047], ["Ge", 0.878, 0.6191, 0.0478], ["Si", 0.9847, 0.2854, 0.9922], ["Ge", 0.2566, 0.976, 0.0012], ["Si", 0.9805, 0.7686, 0.0074], ["Ge", 0.2548, 0.4855, 0.9991], ["Si", 0.4801, 0.2842, 0.9919], ["Ge", 0.7576, 0.964, 0.0014], ["Si", 0.4712, 0.7718, 0.996], ["Ge", 0.7644, 0.4782, 0.0009], ["O", 0.1388, 0.6275, 0.4744], ["O", 0.4978, 0.3053, 0.8143], ["Lu", 0.5397, 0.7557, 0.5228], ["Lu", 0.7146, 0.9619, 0.7531], ["O", 0.4327, 0.6537, 0.6762], ["O", 0.9706, 0.7997, 0.6839], ["O", 0.9092, 0.7575, 0.5929], ["O", 0.1017, 0.9292, 0.5406], ["Lu", 0.8724, 0.7944, 0.838], ["O", 0.2431, 0.2621, 0.5158], ["O", 0.7164, 0.0708, 0.8159], ["O", 0.3242, 0.1374, 0.7577], ["Lu", 0.5241, 0.7669, 0.8259], ["O", 0.3685, 0.3762, 0.9821], ["Lu", 0.1768, 0.4552, 0.682], ["O", 0.057, 0.0984, 0.4783], ["O", 0.2459, 0.8995, 0.7067], ["O", 0.338, 0.4183, 0.873], ["Lu", 0.5436, 0.9162, 0.6399], ["O", 0.8659, 0.2593, 0.7923], ["O", 0.0648, 0.1006, 0.7699], ["O", 0.8968, 0.9182, 0.7794], ["O", 0.6462, 0.1086, 0.481], ["O", 0.5361, 0.5744, 0.7553], ["O", 0.015, 0.4584, 0.8806], ["Lu", 0.9143, 0.0925, 0.8179], ["O", 0.3775, 0.7965, 0.8759], ["Lu", 0.9196, 0.8745, 0.5396], ["O", 0.6827, 0.3904, 0.735], ["O", 0.5143, 0.2783, 0.6678], ["O", 0.564, 0.6415, 0.5771], ["Lu", 0.5213, 0.4557, 0.6963], ["O", 0.8753, 0.3753, 0.9735], ["O", 0.1996, 0.9986, 0.9475], ["O", 0.3382, 0.4162, 0.7189], ["O", 0.1284, 0.2647, 0.6903], ["O", 0.849, 0.0085, 0.5776], ["O", 0.8626, 0.8377, 0.9844], ["Lu", 0.8946, 0.3879, 0.5634], ["Lu", 0.2187, 0.7898, 0.8282], ["O", 0.7994, 0.0215, 0.6931], ["Lu", 0.6261, 0.7037, 0.7064], ["O", 0.719, 0.5415, 0.9503], ["O", 0.0139, 0.4722, 0.7313], ["Lu", 0.8606, 0.9091, 0.642], ["O", 0.681, 0.7664, 0.7809], ["Lu", 0.6846, 0.006, 0.8823], ["O", 0.6962, 0.7983, 0.6441], ["Lu", 0.2239, 0.9632, 0.6412], ["O", 0.6868, 0.9472, 0.9497], ["Lu", 0.5577, 0.4574, 0.5465], ["Lu", 0.4586, 0.2625, 0.8806], ["O", 0.7351, 0.7845, 0.5113], ["Lu", 0.1546, 0.3174, 0.8941], ["O", 0.6754, 0.8177, 0.8706], ["Lu", 0.7217, 0.5546, 0.7852], ["O", 0.4459, 0.8373, 0.5862], ["O", 0.8791, 0.9775, 0.8761], ["Lu", 0.8269, 0.4566, 0.6871], ["Lu", 0.2239, 0.3957, 0.5724], ["O", 0.8087, 0.262, 0.5129], ["O", 0.1457, 0.6413, 0.6928], ["Lu", 0.0596, 0.6808, 0.6294], ["O", 0.1144, 0.7905, 0.7679], ["Lu", 0.67, 0.2557, 0.7888], ["Lu", 0.3656, 0.5985, 0.8989], ["Lu", 0.9868, 0.2006, 0.6446], ["O", 0.3383, 0.7482, 0.503], ["Lu", 0.058, 0.6402, 0.9096], ["O", 0.2195, 0.7922, 0.6073], ["O", 0.8582, 0.6593, 0.8956], ["Lu", 0.7479, 0.633, 0.6042], ["Lu", 0.4395, 0.189, 0.6073], ["O", 0.1844, 0.5371, 0.6169], ["Lu", 0.4067, 0.9812, 0.736], ["O", 0.0556, 0.2685, 0.5829], ["O", 0.0691, 0.7206, 0.9707], ["O", 0.801, 0.6195, 0.7235], ["O", 0.0684, 0.246, 0.9524], ["O", 0.4021, 0.3989, 0.474], ["Lu", 0.4021, 0.4697, 0.8015], ["O", 0.7439, 0.4932, 0.5574], ["O", 0.3896, 0.0528, 0.6646], ["Lu", 0.9855, 0.6681, 0.7366], ["O", 0.1985, 0.6221, 0.8636], ["O", 0.5227, 0.7041, 0.9528], ["Lu", 0.7149, 0.1523, 0.5642], ["O", 0.1502, 0.3345, 0.8068], ["O", 0.3825, 0.4945, 0.5688], ["O", 0.2152, 0.9732, 0.8503], ["O", 0.8108, 0.255, 0.6115], ["O", 0.553, 0.5776, 0.4872], ["O", 0.0186, 0.4599, 0.5143], ["Lu", 0.1239, 0.1269, 0.5418], ["Lu", 0.3742, 0.6524, 0.6088], ["Lu", 0.354, 0.9791, 0.9], ["O", 0.5412, 0.2496, 0.9464], ["O", 0.9224, 0.6226, 0.8044], ["O", 0.9195, 0.5216, 0.6285], ["O", 0.876, 0.269, 0.6958], ["Lu", 0.2905, 0.8915, 0.5468], ["O", 0.7258, 0.4308, 0.8384], ["Lu", 0.0942, 0.514, 0.8144], ["O", 0.5072, 0.0657, 0.8767], ["Lu", 0.0115, 0.2835, 0.7499], ["O", 0.478, 0.9498, 0.5047], ["O", 0.4935, 0.5923, 0.8452], ["Lu", 0.0634, 0.9909, 0.8973], ["Lu", 0.6922, 0.1861, 0.6791], ["O", 0.214, 0.5272, 0.9451], ["O", 0.283, 0.0643, 0.5802], ["O", 0.6634, 0.5388, 0.6588], ["O", 0.3787, 0.8783, 0.9785], ["Lu", 0.0495, 0.9411, 0.7302], ["O", 0.2917, 0.1798, 0.8826], ["O", 0.0464, 0.0208, 0.655], ["Lu", 0.8242, 0.4683, 0.8933], ["O", 0.614, 0.0798, 0.6204], ["O", 0.5596, 0.8854, 0.7104], ["Lu", 0.213, 0.147, 0.815], ["O", 0.9002, 0.9024, 0.4679], ["Lu", 0.7129, 0.7406, 0.9342], ["Lu", 0.329, 0.233, 0.6973], ["O", 0.5556, 0.2671, 0.5609], ["O", 0.0533, 0.1586, 0.863], ["O", 0.0498, 0.8065, 0.8702], ["O", 0.294, 0.3038, 0.6276], ["O", 0.6092, 0.1239, 0.7385], ["O", 0.252, 0.59, 0.7821], ["Lu", 0.2918, 0.7122, 0.7297], ["O", 0.3833, 0.8306, 0.7814]]}, "structure_after_r2scan": {"lattice_angstrom": [[11.106, 0.0, 0.0], [0.0, 11.106, 0.0], [0.0, 0.0, 30.442]], "sites_fractional": [["Si", 0.9959, 0.9911, 0.4462], ["Ge", 0.2829, 0.2789, 0.462], ["Si", 0.0354, 0.514, 0.4652], ["Ge", 0.2492, 0.7158, 0.4509], ["Si", 0.5358, 0.0084, 0.4624], ["Ge", 0.7475, 0.2196, 0.4587], ["Si", 0.4891, 0.4857, 0.4488], ["Ge", 0.7745, 0.7795, 0.4525], ["Si", 0.1278, 0.3744, 0.4155], ["Ge", 0.3906, 0.1235, 0.4184], ["Si", 0.1332, 0.868, 0.4102], ["Ge", 0.3818, 0.6137, 0.402], ["Si", 0.6301, 0.3657, 0.4127], ["Ge", 0.8793, 0.123, 0.4048], ["Si", 0.6232, 0.8784, 0.4092], ["Ge", 0.8896, 0.6181, 0.4167], ["Si", 0.0072, 0.2547, 0.3655], ["Ge", 0.2549, 0.004, 0.3677], ["Si", 0.0044, 0.7465, 0.366], ["Ge", 0.2402, 0.4927, 0.3628], ["Si", 0.5044, 0.2471, 0.3665], ["Ge", 0.7448, 0.0004, 0.3622], ["Si", 0.505, 0.7514, 0.3635], ["Ge", 0.7516, 0.5006, 0.3679], ["Si", 0.1223, 0.125, 0.3192], ["Ge", 0.3778, 0.375, 0.3192], ["Si", 0.1223, 0.625, 0.3192], ["Ge", 0.3778, 0.875, 0.3192], ["Si", 0.6223, 0.125, 0.3192], ["Ge", 0.8778, 0.375, 0.3192], ["Si", 0.6223, 0.625, 0.3192], ["Ge", 0.8778, 0.875, 0.3192], ["Si", 0.0027, 0.0, 0.2736], ["Ge", 0.2472, 0.25, 0.2736], ["Si", 0.0027, 0.5, 0.2736], ["Ge", 0.2472, 0.75, 0.2736], ["Si", 0.5027, 0.0, 0.2736], ["Ge", 0.7472, 0.25, 0.2736], ["Si", 0.5027, 0.5, 0.2736], ["Ge", 0.7472, 0.75, 0.2736], ["Si", 0.1223, 0.375, 0.228], ["Ge", 0.3778, 0.125, 0.228], ["Si", 0.1223, 0.875, 0.228], ["Ge", 0.3778, 0.625, 0.228], ["Si", 0.6223, 0.375, 0.228], ["Ge", 0.8778, 0.125, 0.228], ["Si", 0.6223, 0.875, 0.228], ["Ge", 0.8778, 0.625, 0.228], ["Si", 0.0027, 0.25, 0.1824], ["Ge", 0.2472, 0.0, 0.1824], ["Si", 0.0027, 0.75, 0.1824], ["Ge", 0.2472, 0.5, 0.1824], ["Si", 0.5027, 0.25, 0.1824], ["Ge", 0.7472, 0.0, 0.1824], ["Si", 0.5027, 0.75, 0.1824], ["Ge", 0.7472, 0.5, 0.1824], ["Si", 0.1223, 0.125, 0.1368], ["Ge", 0.3778, 0.375, 0.1368], ["Si", 0.1223, 0.625, 0.1368], ["Ge", 0.3778, 0.875, 0.1368], ["Si", 0.6223, 0.125, 0.1368], ["Ge", 0.8778, 0.375, 0.1368], ["Si", 0.6223, 0.625, 0.1368], ["Ge", 0.8778, 0.875, 0.1368], ["Si", 0.9956, 0.0118, 0.0913], ["Ge", 0.2453, 0.249, 0.0886], ["Si", 0.0044, 0.5004, 0.0925], ["Ge", 0.2443, 0.7495, 0.0922], ["Si", 0.497, 0.0063, 0.0903], ["Ge", 0.7448, 0.2474, 0.0889], ["Si", 0.5001, 0.5061, 0.0903], ["Ge", 0.7449, 0.7468, 0.0916], ["Si", 0.115, 0.3781, 0.0441], ["Ge", 0.3794, 0.1323, 0.0394], ["Si", 0.1141, 0.8799, 0.0513], ["Ge", 0.3741, 0.6327, 0.0439], ["Si", 0.6129, 0.3731, 0.045], ["Ge", 0.8787, 0.1321, 0.038], ["Si", 0.6093, 0.8684, 0.0481], ["Ge", 0.8825, 0.6223, 0.0472], ["Si", 0.9814, 0.2857, 0.9931], ["Ge", 0.2532, 0.9786, 0.0027], ["Si", 0.9807, 0.7761, 0.0063], ["Ge", 0.2576, 0.4916, 0.9995], ["Si", 0.4775, 0.2865, 0.9927], ["Ge", 0.7525, 0.9694, 0.0036], ["Si", 0.4702, 0.7765, 0.9968], ["Ge", 0.762, 0.481, 0.0043], ["O", 0.1339, 0.6208, 0.4741], ["O", 0.4994, 0.2917, 0.8135], ["Lu", 0.5332, 0.7415, 0.5232], ["Lu", 0.7064, 0.9342, 0.751], ["O", 0.4178, 0.632, 0.6794], ["O", 0.9536, 0.7881, 0.6857], ["O", 0.9028, 0.7358, 0.5934], ["O", 0.0892, 0.9104, 0.5371], ["Lu", 0.8653, 0.7863, 0.8411], ["O", 0.2386, 0.2522, 0.517], ["O", 0.7028, 0.0446, 0.813], ["O", 0.3114, 0.1185, 0.7553], ["Lu", 0.5164, 0.7725, 0.8288], ["O", 0.3679, 0.3804, 0.982], ["Lu", 0.1804, 0.4566, 0.7023], ["O", 0.0559, 0.0908, 0.477], ["O", 0.2331, 0.8896, 0.7064], ["O", 0.3385, 0.4143, 0.8701], ["Lu", 0.5357, 0.8899, 0.639], ["O", 0.8425, 0.24, 0.7907], ["O", 0.0533, 0.0883, 0.7701], ["O", 0.89, 0.8984, 0.7792], ["O", 0.6476, 0.0967, 0.4786], ["O", 0.5472, 0.5286, 0.7527], ["O", 0.0159, 0.457, 0.8826], ["Lu", 0.9028, 0.0763, 0.817], ["O", 0.3713, 0.7942, 0.8775], ["Lu", 0.9103, 0.8498, 0.5387], ["O", 0.6664, 0.3259, 0.7194], ["O", 0.4976, 0.2477, 0.6597], ["O", 0.5524, 0.6223, 0.5769], ["Lu", 0.5166, 0.4183, 0.6909], ["O", 0.8719, 0.3779, 0.9759], ["O", 0.1943, 0.0034, 0.9496], ["O", 0.3494, 0.3771, 0.7222], ["O", 0.124, 0.2694, 0.6937], ["O", 0.8431, 0.986, 0.5759], ["O", 0.8555, 0.842, 0.9879], ["Lu", 0.8855, 0.3711, 0.5617], ["Lu", 0.2119, 0.7937, 0.8287], ["O", 0.7896, 0.0042, 0.6926], ["Lu", 0.6145, 0.6718, 0.7062], ["O", 0.7133, 0.5453, 0.9545], ["O", 0.0102, 0.464, 0.7422], ["Lu", 0.8493, 0.8915, 0.641], ["O", 0.6702, 0.7507, 0.7835], ["Lu", 0.6779, 0.9998, 0.8831], ["O", 0.6906, 0.7748, 0.6441], ["Lu", 0.2171, 0.941, 0.6399], ["O", 0.6856, 0.9546, 0.9512], ["Lu", 0.545, 0.4344, 0.5453], ["Lu", 0.4544, 0.2586, 0.8803], ["O", 0.7295, 0.7691, 0.5092], ["Lu", 0.1378, 0.2996, 0.8898], ["O", 0.6713, 0.8109, 0.8738], ["Lu", 0.7087, 0.5557, 0.7944], ["O", 0.431, 0.8136, 0.5869], ["O", 0.8711, 0.97, 0.8773], ["Lu", 0.8145, 0.4353, 0.6867], ["Lu", 0.2146, 0.3695, 0.5808], ["O", 0.8077, 0.246, 0.5118], ["O", 0.1256, 0.6383, 0.696], ["Lu", 0.0486, 0.6508, 0.6319], ["O", 0.1098, 0.7777, 0.7694], ["Lu", 0.6498, 0.2204, 0.781], ["Lu", 0.3625, 0.5915, 0.8948], ["Lu", 0.994, 0.1941, 0.645], ["O", 0.3384, 0.7348, 0.4992], ["Lu", 0.0632, 0.6392, 0.9089], ["O", 0.2037, 0.7636, 0.6075], ["O", 0.8616, 0.6599, 0.9011], ["Lu", 0.7385, 0.6126, 0.6031], ["Lu", 0.4339, 0.152, 0.6007], ["O", 0.1835, 0.5069, 0.6283], ["Lu", 0.4091, 0.9698, 0.7341], ["O", 0.0439, 0.253, 0.5797], ["O", 0.0622, 0.7503, 0.9646], ["O", 0.7881, 0.5877, 0.7282], ["O", 0.0566, 0.2438, 0.9514], ["O", 0.3988, 0.3925, 0.4753], ["Lu", 0.4042, 0.4541, 0.7961], ["O", 0.7291, 0.4688, 0.5576], ["O", 0.3871, 0.0207, 0.6621], ["Lu", 0.9662, 0.6615, 0.7401], ["O", 0.1985, 0.6185, 0.8583], ["O", 0.5247, 0.7105, 0.9542], ["Lu", 0.7129, 0.1314, 0.5622], ["O", 0.1352, 0.3194, 0.8108], ["O", 0.3805, 0.4589, 0.5787], ["O", 0.2089, 0.9706, 0.8528], ["O", 0.8032, 0.2327, 0.612], ["O", 0.5483, 0.5666, 0.4874], ["O", 0.9961, 0.4606, 0.5118], ["Lu", 0.1213, 0.1089, 0.5411], ["Lu", 0.3674, 0.6277, 0.6119], ["Lu", 0.3476, 0.9774, 0.9022], ["O", 0.5356, 0.2487, 0.9469], ["O", 0.913, 0.6182, 0.8086], ["O", 0.9069, 0.5002, 0.628], ["O", 0.879, 0.2529, 0.6953], ["Lu", 0.2695, 0.8558, 0.5473], ["O", 0.7222, 0.438, 0.8477], ["Lu", 0.0869, 0.5037, 0.8131], ["O", 0.5011, 0.0606, 0.8781], ["Lu", 0.9966, 0.2704, 0.7514], ["O", 0.4865, 0.9349, 0.504], ["O", 0.4907, 0.5929, 0.8385], ["Lu", 0.0552, 0.9815, 0.8996], ["Lu", 0.6851, 0.1654, 0.6747], ["O", 0.2209, 0.5492, 0.9468], ["O", 0.2771, 0.0303, 0.5756], ["O", 0.6556, 0.5203, 0.6581], ["O", 0.3762, 0.882, 0.9796], ["Lu", 0.0423, 0.9292, 0.7288], ["O", 0.2867, 0.1753, 0.8811], ["O", 0.0445, 0.0117, 0.6557], ["Lu", 0.8266, 0.4689, 0.9], ["O", 0.6088, 0.0499, 0.6161], ["O", 0.5514, 0.8533, 0.71], ["Lu", 0.207, 0.1352, 0.8129], ["O", 0.8926, 0.8968, 0.4673], ["Lu", 0.7152, 0.7426, 0.9384], ["Lu", 0.3153, 0.2087, 0.6922], ["O", 0.5504, 0.2422, 0.5569], ["O", 0.0406, 0.1448, 0.8631], ["O", 0.0459, 0.8035, 0.8697], ["O", 0.2708, 0.2375, 0.6229], ["O", 0.584, 0.0859, 0.7355], ["O", 0.2434, 0.5513, 0.7703], ["Lu", 0.2782, 0.7107, 0.7299], ["O", 0.3743, 0.821, 0.7818]]}, "definitions": "The barrier for holes is the channel's valence edge less the insulator's, and that for electrons is the insulator's conduction edge less the channel's. By our own rule, the glass's valence edge passes over one filled level for every 20 anions, which in oxides usually puts it 0.2 to 0.7 eV under the highest, and with nitrogen can put it further. Its conduction edge passes over up to as many empty levels that are spread over fewer than ten atoms.", "run_times": ["r²SCAN and HSE06 on the channel's crystal in our DFT code (8 atoms): 40 s on 16 vCPUs (AMD EPYC).", "melt, quench and vibrations of the glass with PET-MAD, 6 runs (100 atoms): 776 to 1,995 s each on 4 vCPUs (AMD EPYC, Intel Xeon).", "r²SCAN relaxation of the glass in our DFT code, 6 runs (100 atoms): 135 to 831 s each on 16 vCPUs (AMD EPYC).", "levels of the glass in our DFT code, once with HSE06 and twice with dielectric-dependent PBE0, 6 runs (100 atoms): 531 to 915 s each on 16 vCPUs (AMD EPYC, Intel Xeon).", "melt and quench of the insulator on the channel with PET-MAD, 10 runs (219 atoms): 887 to 3,743 s each on 16 vCPUs (AMD EPYC, Intel Xeon).", "r²SCAN relaxation of the stack in our DFT code, 10 runs (219 atoms): 185 to 736 s each on 16 vCPUs (AMD EPYC, Intel Xeon)."]}